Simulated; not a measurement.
{"material": "amorphous Al₀.₅Ti₀.₅O₁.₅N₀.₁₇ on monolayer WSe₂", "family": "amorphous insulators on monolayer channels", "design": {"channel": "WSe2", "host": "Al", "guest": "Ti", "share": 0.5, "nitrogen": 0.1}, "what": "one cell of amorphous Al₀.₅Ti₀.₅O₁.₅N₀.₁₇", "formula": "Al21Ti21N7O63", "method": "Quenched from the melt with the learned potential PET-MAD, which also gave the vibrations, and relaxed with its cell in r²SCAN (our DFT code). The gap with vibrations is from one snapshot, so its difference from the gap at rest is noisy. A gap is at Γ. It passes over one filled level for every 20 anions, and up to as many empty ones that are spread over fewer than ten atoms. The optical permittivity is from r²SCAN in VASP.", "check_against_measurements": {"summary": "This method failed its check, against 20 barriers for holes by photoemission on MoS₂ and WS₂ of one or more layers. A change of insulator was 1.31 eV off (root mean square), where 0.5 was allowed and predicting no change gives 1.28. The values were 1.0 eV off, and the worst, one each of TiO₂ and ZnO, 2.5 eV. Three changes of channel on silica were 0.95 eV off, against 0.57. Six conduction edges by internal photoemission were from 0.4 eV too low to 1.4 eV too high. These figures are from before hydrogen was tethered to the anions in the melt. The channel's gap, which the barrier for electrons subtracts, is unchecked, as are the density, the permittivity and the bonds.", "properties": {}}, "caveats": ["By our own rule, a cell is partly crystallised if its cations' strongest Bragg peak is over half a perfect crystal's. Glassy ones have 0.15 to 0.4 of it, and some lie between.", "The hybrid's gaps of these glasses can miss those of real films by about 2 eV either way. Silica's is 9.9 eV against a measured 8.9 (Afanas'ev and Stesmans, 2000)."], "quench_ps": 13.8, "partly_crystallised": false, "density_g_cm3": 3.157, "optical_permittivity_zz": 4.03, "gap_ev": {"r2scan": 3.141, "hse06": 4.059, "dielectric_dependent_pbe0": 4.808, "dielectric_dependent_pbe0_with_vibrations": 4.889}, "cations": {"Al": {"anions_around": 4.476, "median_bond_angstrom": 1.808}, "Ti": {"anions_around": 5.238, "median_bond_angstrom": 1.951}}, "largest_force_left_ev_angstrom": 0.181, "structure_from_learned_potential": {"lattice_angstrom": [[11.191, 0.0, 0.0], [0.0, 11.191, 0.0], [0.0, 0.0, 11.191]], "sites_fractional": [["O", 0.3024, 0.2935, 0.9848], ["O", 0.2023, 0.4407, 0.1451], ["O", 0.0869, 0.2378, 0.0622], ["O", 0.3545, 0.7106, 0.2407], ["Al", 0.4228, 0.3761, 0.3233], ["Al", 0.286, 0.957, 0.0463], ["Al", 0.6725, 0.2642, 0.3075], ["Ti", 0.991, 0.9009, 0.3893], ["O", 0.606, 0.1535, 0.2118], ["O", 0.4074, 0.5192, 0.0966], ["N", 0.9179, 0.1664, 0.8811], ["Ti", 0.4206, 0.5598, 0.7259], ["O", 0.8227, 0.3709, 0.5965], ["O", 0.7844, 0.7819, 0.2539], ["O", 0.676, 0.7359, 0.5379], ["Ti", 0.9174, 0.5825, 0.9204], ["Al", 0.178, 0.2392, 0.6799], ["O", 0.7246, 0.2021, 0.4436], ["N", 0.3944, 0.6016, 0.5528], ["Al", 0.7107, 0.2638, 0.6053], ["O", 0.8275, 0.6458, 0.0493], ["Al", 0.4087, 0.6836, 0.3951], ["O", 0.7828, 0.3244, 0.2146], ["Al", 0.8943, 0.4859, 0.6596], ["O", 0.0433, 0.0566, 0.3596], ["O", 0.9706, 0.7259, 0.87], ["Al", 0.4982, 0.2632, 0.7482], ["O", 0.5724, 0.3787, 0.3306], ["O", 0.4124, 0.06, 0.0513], ["O", 0.0507, 0.4936, 0.9106], ["O", 0.3676, 0.8177, 0.0382], ["O", 0.4888, 0.129, 0.8249], ["O", 0.9561, 0.9415, 0.7725], ["Al", 0.7544, 0.0583, 0.4937], ["O", 0.6766, 0.0933, 0.9744], ["O", 0.3394, 0.3209, 0.4493], ["N", 0.6535, 0.457, 0.0097], ["O", 0.3509, 0.52, 0.3404], ["O", 0.8411, 0.9396, 0.4384], ["Ti", 0.3632, 0.4327, 0.9535], ["Ti", 0.8293, 0.0727, 0.9998], ["Ti", 0.255, 0.4794, 0.5093], ["O", 0.2767, 0.461, 0.6731], ["Ti", 0.2915, 0.7374, 0.5977], ["O", 0.799, 0.1137, 0.6372], ["N", 0.3433, 0.8293, 0.4754], ["O", 0.7377, 0.789, 0.7813], ["O", 0.2744, 0.5386, 0.8703], ["Ti", 0.9729, 0.6956, 0.2552], ["O", 0.1325, 0.2544, 0.2712], ["Ti", 0.7312, 0.7842, 0.1024], ["Al", 0.5476, 0.5741, 0.0463], ["Ti", 0.0684, 0.4561, 0.248], ["O", 0.0746, 0.1129, 0.6627], ["O", 0.4652, 0.9217, 0.846], ["O", 0.87, 0.6364, 0.607], ["O", 0.8885, 0.3968, 0.0058], ["Ti", 0.4611, 0.9445, 0.429], ["Al", 0.426, 0.7768, 0.8929], ["O", 0.0119, 0.8529, 0.2307], ["Ti", 0.033, 0.6894, 0.5715], ["Ti", 0.0089, 0.2971, 0.9341], ["O", 0.2421, 0.1158, 0.4825], ["Al", 0.1884, 0.2528, 0.4218], ["O", 0.1756, 0.636, 0.5095], ["O", 0.249, 0.9586, 0.6978], ["O", 0.1393, 0.7459, 0.7054], ["Ti", 0.1215, 0.8854, 0.7877], ["O", 0.1246, 0.4514, 0.3911], ["N", 0.9733, 0.7192, 0.4137], ["O", 0.8117, 0.5273, 0.7984], ["Ti", 0.7202, 0.6718, 0.6759], ["Al", 0.5329, 0.0348, 0.9471], ["O", 0.6696, 0.3016, 0.7691], ["O", 0.5431, 0.2505, 0.5952], ["Al", 0.8646, 0.8394, 0.8534], ["O", 0.6013, 0.6798, 0.1444], ["O", 0.1428, 0.3233, 0.5542], ["O", 0.9061, 0.094, 0.1419], ["Al", 0.928, 0.0978, 0.7308], ["Al", 0.2849, 0.5741, 0.1976], ["Ti", 0.0583, 0.1048, 0.2029], ["Al", 0.4003, 0.0273, 0.7345], ["Al", 0.2309, 0.2846, 0.1269], ["Al", 0.4077, 0.1773, 0.5296], ["O", 0.6015, 0.8887, 0.0809], ["O", 0.8283, 0.8997, 0.9931], ["O", 0.1187, 0.3179, 0.8014], ["Ti", 0.4792, 0.8114, 0.1822], ["Al", 0.1509, 0.4797, 0.7828], ["O", 0.4475, 0.0236, 0.5852], ["O", 0.4222, 0.9515, 0.2522], ["Ti", 0.6445, 0.4443, 0.8407], ["N", 0.4702, 0.4098, 0.8221], ["N", 0.5408, 0.7843, 0.351], ["O", 0.0784, 0.885, 0.5359], ["O", 0.1882, 0.9186, 0.9239], ["Al", 0.1646, 0.0132, 0.5678], ["O", 0.188, 0.0323, 0.1437], ["O", 0.5089, 0.6463, 0.9127], ["O", 0.0449, 0.5273, 0.671], ["O", 0.4516, 0.1186, 0.3852], ["Ti", 0.4562, 0.1193, 0.2157], ["O", 0.598, 0.562, 0.7079], ["O", 0.3332, 0.199, 0.685], ["Ti", 0.6938, 0.8189, 0.4029], ["Ti", 0.7894, 0.4472, 0.1196], ["O", 0.9163, 0.5232, 0.2307], ["O", 0.124, 0.6206, 0.2252], ["O", 0.6309, 0.9655, 0.4578], ["O", 0.3676, 0.2679, 0.2139], ["O", 0.372, 0.7238, 0.7507]]}, "structure_after_r2scan": {"lattice_angstrom": [[11.151, 0.017, -0.406], [0.017, 11.388, -0.156], [-0.406, -0.156, 11.106]], "sites_fractional": [["O", 0.3165, 0.3003, 0.9755], ["O", 0.2084, 0.4362, 0.1436], ["O", 0.1098, 0.2235, 0.0442], ["O", 0.3533, 0.7077, 0.2397], ["Al", 0.4261, 0.3717, 0.339], ["Al", 0.2774, 0.9629, 0.0403], ["Al", 0.6719, 0.266, 0.3075], ["Ti", 0.9854, 0.8797, 0.3811], ["O", 0.6007, 0.1592, 0.2036], ["O", 0.418, 0.5276, 0.0899], ["N", 0.909, 0.1839, 0.8793], ["Ti", 0.4207, 0.5693, 0.7271], ["O", 0.8087, 0.3697, 0.6016], ["O", 0.7737, 0.8294, 0.2618], ["O", 0.6718, 0.7652, 0.5629], ["Ti", 0.9283, 0.57, 0.942], ["Al", 0.161, 0.2044, 0.6787], ["O", 0.7271, 0.1992, 0.4417], ["N", 0.4171, 0.5928, 0.5537], ["Al", 0.706, 0.2585, 0.6056], ["O", 0.8744, 0.6289, 0.0983], ["Al", 0.422, 0.6816, 0.4036], ["O", 0.7714, 0.3278, 0.2129], ["Al", 0.8846, 0.4825, 0.6667], ["O", 0.0301, 0.0512, 0.3385], ["O", 0.9723, 0.711, 0.8983], ["Al", 0.5199, 0.2624, 0.7635], ["O", 0.5759, 0.3759, 0.3464], ["O", 0.4003, 0.0653, 0.0519], ["O", 0.0523, 0.4789, 0.8979], ["O", 0.3569, 0.8237, 0.0311], ["O", 0.4838, 0.1331, 0.8315], ["O", 0.9254, 0.9503, 0.8061], ["Al", 0.763, 0.0599, 0.4906], ["O", 0.6799, 0.0884, 0.9675], ["O", 0.3444, 0.325, 0.4635], ["N", 0.6732, 0.4858, 0.0096], ["O", 0.3625, 0.5184, 0.3376], ["O", 0.8583, 0.9427, 0.4638], ["Ti", 0.3716, 0.4376, 0.9442], ["Ti", 0.8341, 0.07, 0.9823], ["Ti", 0.2804, 0.5058, 0.5127], ["O", 0.2732, 0.4566, 0.6619], ["Ti", 0.2585, 0.7938, 0.589], ["O", 0.7887, 0.116, 0.6407], ["N", 0.3615, 0.8203, 0.4783], ["O", 0.7393, 0.7691, 0.8125], ["O", 0.2704, 0.535, 0.8615], ["Ti", 0.9799, 0.672, 0.2447], ["O", 0.1242, 0.2616, 0.2638], ["Ti", 0.716, 0.8275, 0.1091], ["Al", 0.5514, 0.5901, 0.035], ["Ti", 0.0833, 0.4388, 0.2609], ["O", 0.0643, 0.0804, 0.7013], ["O", 0.4592, 0.9252, 0.8471], ["O", 0.8532, 0.6254, 0.6106], ["O", 0.9184, 0.3964, 0.0331], ["Ti", 0.4669, 0.9464, 0.4327], ["Al", 0.4059, 0.7851, 0.8818], ["O", 0.0138, 0.8237, 0.2268], ["Ti", 0.0182, 0.6681, 0.5723], ["Ti", 0.0164, 0.2987, 0.9293], ["O", 0.2649, 0.1189, 0.4273], ["Al", 0.1946, 0.2676, 0.4172], ["O", 0.1784, 0.648, 0.5262], ["O", 0.2579, 0.9399, 0.6924], ["O", 0.0704, 0.7851, 0.6806], ["Ti", 0.1112, 0.9286, 0.7635], ["O", 0.142, 0.4253, 0.4147], ["N", 0.9592, 0.716, 0.4146], ["O", 0.8211, 0.5197, 0.8095], ["Ti", 0.7152, 0.6745, 0.6845], ["Al", 0.5271, 0.0359, 0.9577], ["O", 0.6794, 0.302, 0.7841], ["O", 0.5415, 0.2426, 0.6067], ["Al", 0.8725, 0.8272, 0.8769], ["O", 0.5993, 0.707, 0.1274], ["O", 0.1011, 0.2108, 0.5276], ["O", 0.9092, 0.1062, 0.1259], ["Al", 0.9114, 0.093, 0.7431], ["Al", 0.2948, 0.5661, 0.1932], ["Ti", 0.0634, 0.1126, 0.191], ["Al", 0.3959, 0.031, 0.7302], ["Al", 0.2457, 0.2886, 0.1107], ["Al", 0.4059, 0.1727, 0.5263], ["O", 0.5875, 0.9203, 0.0872], ["O", 0.8273, 0.8959, 0.0102], ["O", 0.1154, 0.3095, 0.7827], ["Ti", 0.467, 0.8095, 0.1867], ["Al", 0.15, 0.4655, 0.7702], ["O", 0.4513, 0.0215, 0.5838], ["O", 0.42, 0.9502, 0.2569], ["Ti", 0.6566, 0.4506, 0.8426], ["N", 0.4784, 0.4136, 0.8207], ["N", 0.5476, 0.7776, 0.3515], ["O", 0.1209, 0.9065, 0.4893], ["O", 0.1769, 0.944, 0.9101], ["Al", 0.1323, 0.0596, 0.4675], ["O", 0.182, 0.02, 0.1465], ["O", 0.4883, 0.653, 0.9001], ["O", 0.0387, 0.5156, 0.6586], ["O", 0.4764, 0.1221, 0.39], ["Ti", 0.4551, 0.1183, 0.2225], ["O", 0.6007, 0.5656, 0.718], ["O", 0.3141, 0.1724, 0.6707], ["Ti", 0.6993, 0.8221, 0.4148], ["Ti", 0.8073, 0.4478, 0.1313], ["O", 0.9332, 0.4932, 0.2683], ["O", 0.1306, 0.6027, 0.2387], ["O", 0.6381, 0.9688, 0.4486], ["O", 0.3662, 0.2661, 0.2224], ["O", 0.3422, 0.7272, 0.7375]]}, "run_times": ["r²SCAN and HSE06 on the channel in our DFT code, 2 runs (3 to 12 atoms): 24 to 45 s each on 16 vCPUs (AMD EPYC, Intel Xeon).", "melt, quench and vibrations of the glass with PET-MAD, 6 runs (112 atoms): 2,227 to 2,305 s each on 4 vCPUs (AMD EPYC).", "r²SCAN relaxation of the glass in our DFT code, 6 runs (112 atoms): 220 to 938 s each on 16 vCPUs (AMD EPYC).", "levels of the glass in our DFT code, once with HSE06 and twice with dielectric-dependent PBE0, 6 runs (112 atoms): 280 to 652 s each on 16 vCPUs (AMD EPYC).", "melt and quench of the film with PET-MAD, 16 runs (145 atoms): 2,297 to 2,906 s each on 4 vCPUs (AMD EPYC, Intel Xeon).", "relaxation of the sheet on the film with PET-MAD and D3, 16 runs (181 atoms): 449 to 1,106 s each on 4 vCPUs (AMD EPYC, Intel Xeon).", "r²SCAN+rVV10 relaxation of the stack in our DFT code, 16 runs (181 atoms): 94 to 203 s each on 16 vCPUs (AMD EPYC, Intel Xeon)."]}